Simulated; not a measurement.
{"formula": "Ga2O3", "space_group": "C2/m", "property": "relaxed structure and ground state", "method": {"name": "vdW-DF2", "program": "VASP 6.6.1", "in_general": "The crystal is relaxed with density functional theory in VASP, a plane-wave PAW code, using vdW-DF2, a nonlocal van der Waals functional, with spin. DFT starts from a learned potential's guess (PET-MAD or PET-OMat) where that lies near the starting structure, and from the starting structure too where the guess goes far. A few collinear magnetic orders are tried wherever a moment survives, and the relaxation keeps the starting symmetry unless such an order lowers it. All this is at 0 K, for perfectly ordered crystals, without zero-point energy, spin–orbit coupling or a Hubbard U. VASP gives the energies, forces and stresses, and our own optimiser moves the atoms and the cell, with the stress corrected for the finite cutoff."}, "values": {"volume_Å3_per_atom": 11.54, "density_g_per_cm3": 5.39, "formation_energy_eV_per_atom": -1.935, "band_gap_eV": 1.57, "least_direct_gap_eV": 1.59, "magnetic_order": "none"}, "structure": {"cell": {"a": 12.672, "b": 3.139, "c": 5.972, "beta": 103.62}, "sites": [["Ga", "4i", 0.0896, 0, 0.2936], ["Ga", "4i", 0.3417, 0, 0.1877], ["O", "4i", 0.1629, 0, 0.6079], ["O", "4i", 0.174, 0, 0.065], ["O", "4i", 0.4958, 0, 0.7566]], "relaxed_in": "vdW-DF2", "starting_structure": "a measured one from the Crystallography Open Database", "before_relaxation": {"space_group": "C2/m", "cell": {"a": 12.214, "b": 3.037, "c": 5.798, "beta": 103.83}, "sites": [["Ga", "4i", 0.0905, 0, 0.2946], ["Ga", "4i", 0.3413, 0, 0.186], ["O", "4i", 0.1645, 0, 0.6098], ["O", "4i", 0.1733, 0, 0.0632], ["O", "4i", 0.4959, 0, 0.7566]]}}, "measured": ["Measured at 273 K: a = 12.214 Å, b = 3.037 Å, c = 5.798 Å and β = 103.83° (Åhman et al., Acta Crystallographica C, 1996; COD 2004987). The relaxed volume is 10.6% larger. In the measured cell, the relaxed fractional coordinates put every atom within 0.02 Å of its measured place."], "notes_on_the_results": {"notes": ["Relaxed Ga₂O₃: space group C2/m, 10 atoms in the primitive cell, 11.54 Å³ per atom, 5.39 g/cm³", "Neighbours: Ga1 has 4 O (3 at 1.89 and 1 at 1.92 Å) [GaO₄ tetrahedron, angles 106 to 119°]. Ga2 has 6 O at 2.00 to 2.15 Å [GaO₆ octahedron, angles 80 to 104°]. O1 has 3 Ga (1 at 1.89 and 2 at 2.00 Å). O2 has 4 Ga (1 at 1.92, 1 at 2.08 and 2 at 2.15 Å). O3 has 3 Ga (2 at 1.89 and 1 at 2.01 Å). The shortest Ga–Ga distance is 3.14 Å.", "Formation energy: −1.935 eV per atom, from α-Ga (space group Cmce) and O₂ molecules.", "Magnetism: no moments survive from a start with parallel spins.", "Band gap (vdW-DF2): 1.57 eV, indirect, from a point near k = (1, 0.11, −0.5) to Γ. The least direct gap is 1.59 eV, at Γ. Here k is in the reciprocal axes of the conventional cell."]}, "run_times": {"this_calculation": ["VASP, vdW-DF2 single point, 2 runs (10 atoms): 36 s (36 k-points, spin-polarised, light settings) and 81 s (200 k-points) on 16 vCPUs (AMD EPYC).", "The learned potential PET-OMat, finite-difference Hessian to precondition DFT's relaxation (10 atoms): 11 s on 4 vCPUs (AMD EPYC).", "VASP, vdW-DF2 relaxation (10 atoms, 36 k-points, 3 steps): 68 s on 16 vCPUs (Intel Xeon).", "VASP, vdW-DF2 single point with band energies (10 atoms, 96 k-points, bands at 212 k-points): 81 s on 16 vCPUs (AMD EPYC).", "Together these used 72 vCPU-minutes."]}}